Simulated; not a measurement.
{"formula": "C20H13Br2P", "space_group": "P-1", "property": "electric field gradients and quadrupole couplings", "method": {"name": "r²SCAN+rVV10", "program": "dft", "known_error": "In our tests on 74 crystals, 83 quadrupole couplings of various elements lay typically 10% from the measured ones, and within 25% four times in five, though small ones can be far off."}, "notes": ["The gradients are for atoms at rest. Vzz is the tensor's principal value of largest size. A coupling is the size of eQVzz/h, for the isotope's tabulated quadrupole moment Q (Stone, IAEA, INDC(NDS)-0833, 2021). A site's number counts its element's sites in the structure's order.", "Our tests had no ²H. Where water or a CH₃, NH₃ or NH₄ group turns, a measured coupling is an average, and can be far smaller.", "The remaining notes are on the crystal's structure and ground state.", "In a crystal of molecules, the gap in r²SCAN+rVV10 was typically 35 to 45% narrower than by G₀W₀ in our tests."], "caution": "Some of these results are doubtful; see the notes after them.", "values": {"sites": {"C1": {"Vzz_1e21_V_per_m2": 2.77, "asymmetry": 0.18}, "C2": {"Vzz_1e21_V_per_m2": 2.31, "asymmetry": 0.64}, "C3": {"Vzz_1e21_V_per_m2": 2.32, "asymmetry": 0.41}, "C4": {"Vzz_1e21_V_per_m2": 3.1, "asymmetry": 0.04}, "C5": {"Vzz_1e21_V_per_m2": 2.93, "asymmetry": 0.25}, "C6": {"Vzz_1e21_V_per_m2": 1.62, "asymmetry": 0.39}, "C7": {"Vzz_1e21_V_per_m2": -3.12, "asymmetry": 0.86}, "C8": {"Vzz_1e21_V_per_m2": 2.9, "asymmetry": 0.11}, "C9": {"Vzz_1e21_V_per_m2": 1.88, "asymmetry": 0.58}, "C10": {"Vzz_1e21_V_per_m2": 2.98, "asymmetry": 0.07}, "C11": {"Vzz_1e21_V_per_m2": 2.84, "asymmetry": 0.12}, "C12": {"Vzz_1e21_V_per_m2": 2.16, "asymmetry": 0.87}, "C13": {"Vzz_1e21_V_per_m2": 3.2, "asymmetry": 0.07}, "C14": {"Vzz_1e21_V_per_m2": 3.15, "asymmetry": 0.11}, "C15": {"Vzz_1e21_V_per_m2": 3.16, "asymmetry": 0.1}, "C16": {"Vzz_1e21_V_per_m2": -3.26, "asymmetry": 0.71}, "C17": {"Vzz_1e21_V_per_m2": 2.94, "asymmetry": 0.15}, "C18": {"Vzz_1e21_V_per_m2": 2.53, "asymmetry": 0.29}, "C19": {"Vzz_1e21_V_per_m2": 3.14, "asymmetry": 0.06}, "C20": {"Vzz_1e21_V_per_m2": 3.21, "asymmetry": 0.09}, "H1": {"Vzz_1e21_V_per_m2": 2.83, "asymmetry": 0.07, "isotope": "2H", "quadrupole_coupling_size_MHz": 0.195, "highest_NQR_line_MHz": 0.15}, "H2": {"Vzz_1e21_V_per_m2": 2.89, "asymmetry": 0.06, "isotope": "2H", "quadrupole_coupling_size_MHz": 0.199, "highest_NQR_line_MHz": 0.153}, "H3": {"Vzz_1e21_V_per_m2": 2.86, "asymmetry": 0.06, "isotope": "2H", "quadrupole_coupling_size_MHz": 0.198, "highest_NQR_line_MHz": 0.151}, "H4": {"Vzz_1e21_V_per_m2": 2.87, "asymmetry": 0.06, "isotope": "2H", "quadrupole_coupling_size_MHz": 0.198, "highest_NQR_line_MHz": 0.152}, "H5": {"Vzz_1e21_V_per_m2": 2.79, "asymmetry": 0.07, "isotope": "2H", "quadrupole_coupling_size_MHz": 0.193, "highest_NQR_line_MHz": 0.148}, "H6": {"Vzz_1e21_V_per_m2": 2.87, "asymmetry": 0.06, "isotope": "2H", "quadrupole_coupling_size_MHz": 0.198, "highest_NQR_line_MHz": 0.152}, "H7": {"Vzz_1e21_V_per_m2": 2.85, "asymmetry": 0.06, "isotope": "2H", "quadrupole_coupling_size_MHz": 0.197, "highest_NQR_line_MHz": 0.151}, "H8": {"Vzz_1e21_V_per_m2": 2.85, "asymmetry": 0.06, "isotope": "2H", "quadrupole_coupling_size_MHz": 0.197, "highest_NQR_line_MHz": 0.151}, "H9": {"Vzz_1e21_V_per_m2": 2.85, "asymmetry": 0.06, "isotope": "2H", "quadrupole_coupling_size_MHz": 0.197, "highest_NQR_line_MHz": 0.151}, "H10": {"Vzz_1e21_V_per_m2": 2.91, "asymmetry": 0.06, "isotope": "2H", "quadrupole_coupling_size_MHz": 0.201, "highest_NQR_line_MHz": 0.154}, "H11": {"Vzz_1e21_V_per_m2": 2.85, "asymmetry": 0.05, "isotope": "2H", "quadrupole_coupling_size_MHz": 0.197, "highest_NQR_line_MHz": 0.15}, "H12": {"Vzz_1e21_V_per_m2": 2.88, "asymmetry": 0.06, "isotope": "2H", "quadrupole_coupling_size_MHz": 0.199, "highest_NQR_line_MHz": 0.152}, "H13": {"Vzz_1e21_V_per_m2": 2.87, "asymmetry": 0.05, "isotope": "2H", "quadrupole_coupling_size_MHz": 0.198, "highest_NQR_line_MHz": 0.151}, "P": {"Vzz_1e21_V_per_m2": -12.0, "asymmetry": 0.22}, "Br1": {"Vzz_1e21_V_per_m2": 72.3, "asymmetry": 0.15, "Vzz_axis": "towards a neighbouring C", "isotope": "79Br", "quadrupole_coupling_size_MHz": 540, "highest_NQR_line_MHz": 271}, "Br2": {"Vzz_1e21_V_per_m2": 74.4, "asymmetry": 0.1, "Vzz_axis": "towards a neighbouring C", "isotope": "79Br", "quadrupole_coupling_size_MHz": 555, "highest_NQR_line_MHz": 278}}}, "structure": {"cell": {"a": 9.413, "b": 9.997, "c": 10.386, "alpha": 100.32, "beta": 108.76, "gamma": 110.04}, "sites": [["C", "2i", 0.0197, 0.0139, 0.2464], ["C", "2i", 0.017, 0.8798, 0.2685], ["C", "2i", 0.0906, 0.1989, 0.6751], ["C", "2i", 0.086, 0.9317, 0.7204], ["C", "2i", 0.0902, 0.4383, 0.1534], ["C", "2i", 0.0965, 0.6775, 0.2781], ["C", "2i", 0.1172, 0.8043, 0.243], ["C", "2i", 0.1635, 0.3413, 0.1353], ["C", "2i", 0.1793, 0.5793, 0.2612], ["C", "2i", 0.1939, 0.1422, 0.6404], ["C", "2i", 0.1924, 0.0093, 0.6644], ["C", "2i", 0.2276, 0.5247, 0.7714], ["C", "2i", 0.2702, 0.6559, 0.7347], ["C", "2i", 0.3161, 0.5286, 0.9102], ["C", "2i", 0.328, 0.3828, 0.2251], ["C", "2i", 0.3443, 0.6175, 0.3509], ["C", "2i", 0.3995, 0.7899, 0.8362], ["C", "2i", 0.4191, 0.5216, 0.3335], ["C", "2i", 0.4454, 0.6623, 0.0105], ["C", "2i", 0.4877, 0.7933, 0.9735], ["H", "2i", 0.0379, 0.5938, 0.9171], ["H", "2i", 0.1053, 0.0757, 0.2061], ["H", "2i", 0.0836, 0.8268, 0.7365], ["H", "2i", 0.0919, 0.2335, 0.0501], ["H", "2i", 0.2017, 0.6534, 0.6272], ["H", "2i", 0.2733, 0.1988, 0.5925], ["H", "2i", 0.2723, 0.9646, 0.6357], ["H", "2i", 0.2828, 0.4273, 0.9398], ["H", "2i", 0.3865, 0.3081, 0.2121], ["H", "2i", 0.4318, 0.8911, 0.8064], ["H", "2i", 0.4099, 0.1029, 0.948], ["H", "2i", 0.4532, 0.4459, 0.595], ["H", "2i", 0.5129, 0.6647, 0.1181], ["P", "2i", 0.049, 0.3546, 0.6367], ["Br", "2i", 0.2678, 0.8841, 0.1618], ["Br", "2i", 0.4723, 0.8041, 0.504]], "relaxed_in": "r²SCAN+rVV10", "starting_structure": "a measured one from the Crystallography Open Database"}, "ground_state": {"method": "r²SCAN+rVV10", "program": "dft", "energy_above_hull_meV_per_atom": 219, "magnetic_order": "none"}, "notes_on_the_results": {"notes": ["By Löwdin's projections, Br1's p orbital along the axis of Vzz holds 1.21 electrons, and the two across it 1.93 each on average; Br2's p orbital along the axis of Vzz holds 1.20 electrons, and the two across it 1.94 each on average. These counts move charge from anions to cations, so they compare only between sites with like neighbours, and to about 0.03 electron. In our tests such counts followed large changes of a gradient, but not always those of about 10%.", "Where the asymmetry is near 1, Vzz's sign and axis say little."]}, "run_times": {"this_property": ["r²SCAN+rVV10 single point with electric field gradients (72 atoms, 4×4×4 k-mesh): 55 s on 16 vCPUs (Intel Xeon).", "r²SCAN+rVV10 single point (72 atoms, 4×4×4 k-mesh): 52 s on 16 vCPUs (AMD EPYC).", "Together these used 29 vCPU-minutes."]}}